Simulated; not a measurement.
{"formula": "Ca3MgSn", "space_group": "Cmcm", "property": "plasma frequency and Fermi velocity", "method": {"name": "r²SCAN", "program": "The DFT code and BoltzTraP2 26.3.1", "known_error": "In our tests on 28 metals, its plasma frequencies missed the measured ones by 13% in the median and were mostly too high, most of all in the magnets Fe and FeSn, at 1.7 and 2.6 times the measured."}, "notes": ["BoltzTraP2 interpolated the bands from 793 irreducible k-points. The sums over the Fermi surface are at 300 K, without spin–orbit coupling. The plasma frequency is Drude's, unscreened. All electrons are taken to have one mean free path λ, which isn't calculated. Correlations that make electrons heavier are left out."], "structure": {"cell": {"a": 5.278, "b": 16.058, "c": 7.194}, "sites": [["Ca", "4c", 0, 0.1973, 0.25], ["Ca", "8f", 0, 0.3894, 0.0092], ["Mg", "4c", 0, 0.9898, 0.25], ["Sn", "4c", 0, 0.8032, 0.25]], "relaxed_in": "r²SCAN", "starting_structure": "a calculated one from the Alexandria database"}, "values": {"plasma_frequency_eV": 2.88, "rms_fermi_velocity_1e5_m_per_s": 4.66, "resistivity_times_mean_free_path_1e-16_ohm_m2": 28.9, "lowest_plasma_frequency_eV": 1.97, "highest_plasma_frequency_eV": 3.33, "resistivity_times_mean_free_path_along_best_axis_1e-16_ohm_m2": 21.6, "resistivity_times_mean_free_path_along_worst_axis_1e-16_ohm_m2": 54.7}, "ground_state": {"method": "r²SCAN", "program": "dft", "energy_above_hull_meV_per_atom": 102, "magnetic_order": "none"}, "notes_on_the_results": {"notes": ["The plasma frequency is 3.33 eV along a, 3.15 along c and 1.97 along b, with a root mean square of 2.88. On their own k-mesh, these sums have 0.44 states per eV and atom at the Fermi level.", "The resistivity times λ is 21.6 × 10⁻¹⁶ Ω m² along a, 25.6 along c and 54.7 along b, with a harmonic mean of 28.9."]}, "run_times": {"this_property": ["r²SCAN single point with band energies, 7 runs (10 atoms, 144 k-points): from 7 s (bands at 51 k-points) to 26 s (bands at 793 k-points) on 16 vCPUs, summing to 1.7 min.", "BoltzTraP2, band interpolation and Boltzmann transport, 4 runs (10 atoms, 5 bands): from 3 s (51 irreducible k-points) to 5 s (793 irreducible k-points) on 4 vCPUs (AMD EPYC), summing to 14 s.", "Together these used 28 vCPU-minutes."]}}